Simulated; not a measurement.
{"formula": "MgHg3Te4", "space_group": "Pmn2_1", "property": "refractive index and optical absorption", "method": {"name": "r²SCAN+rVV10 by independent particles, moved to HSE06's gap, without excitons, local fields, phonons or spin–orbit coupling", "program": "dft", "known_error": "In our tests on 54 crystals with direct gaps over 1.2 eV, it missed the refractive index measured below the gap by 3% on average, while Abbe numbers were about a quarter too high, and absorption near the edge was often only half the measured."}, "notes": ["If p, d or f levels of Hg and Te form a band edge, spin–orbit coupling mixes them, which can shrink the spread between polarisations.", "The remaining notes are on the crystal's structure and ground state.", "The ground state's band edges weren't searched for again with spin–orbit coupling, so its gap with that may be too wide. The ground state's two gaps alone don't show whether spin–orbit coupling has inverted the bands.", "With spin–orbit coupling a gap in r²SCAN+rVV10 is usually too narrow, unless the bands are inverted, so it needn't be nearer the real one than the gap without."], "caution": "Some of these results are doubtful; see the notes after them.", "values": {"refractive_index_at_long_wavelengths": 3.02, "electronic_permittivity": 9.13, "refractive_index_at_589_nm": 3.33, "refractive_index_at_589_nm_by_polarisation": {"along a": 3.37, "along b": 3.34, "along c": 3.3}, "birefringence_at_long_wavelengths": 0.013, "birefringence_at_589_nm": 0.064, "abbe_number": null, "onset_of_direct_absorption_at_1_per_μm_eV": 0.89, "onset_above_band_gap_eV": 0.06, "onset_of_direct_absorption_at_10_per_μm_eV": 2.26, "direct_absorption_at_589_nm_per_μm": 8.6, "efficiency_of_an_ideal_solar_cell_0.5_μm_thick_by_direct_absorption_percent": 25.4}, "structure": {"cell": {"a": 9.175, "b": 7.948, "c": 7.549}, "sites": [["Mg", "2a", 0, 0.1667, 0], ["Hg", "2a", 0, 0.834, 0.5015], ["Hg", "4b", 0.2501, 0.6662, 0.0017], ["Te", "2a", 0, 0.1676, 0.3693], ["Te", "2a", 0, 0.8371, 0.8761], ["Te", "4b", 0.2475, 0.3315, 0.8764]], "relaxed_in": "r²SCAN+rVV10", "starting_structure": "a calculated one from the Alexandria database"}, "ground_state": {"method": "r²SCAN+rVV10", "program": "dft", "energy_above_hull_meV_per_atom": 18, "magnetic_order": "none"}, "notes_on_the_results": {"notes": ["Every transition is moved up by 0.38 eV, which makes the least direct gap 0.83 eV, as in HSE06. That is also its band gap.", "The transition across r²SCAN+rVV10's least direct gap, at Γ, is allowed: its Kane energy 2|p|²/m is 6.53 eV, as a mean over polarisations (9.9 along a, 9.7 along b and 0.00 along c). That is summed over the 2 transitions within about 0.03 eV of the lowest. Another strong transition lies only 0.10 eV higher, and isn't counted.", "Some polarisation reaches 1 per μm at 0.86 eV, and at 0.97 eV all of them do, a spread of 0.11 eV. By axis, it is first reached at 0.86 eV along a, 0.88 eV along b and 0.97 eV along c.", "Up to 8 eV, the mean ε₂, smoothed, has peaks of 12 at 3.4 eV and 12 at 5.9 eV.", "Light of 589 nm lies above the direct gap, so the index there is the real part of a complex one, which we haven't tested and which can change fast with the wavelength. The mean index rises by 0.2713 from 656 to 486 nm, for an Abbe number of 8.6, which doesn't count, since the crystal absorbs at or near those wavelengths.", "Sunlight (AM1.5G) offers 52.9 mA/cm² above the band gap of 0.83 eV, of which a film 500 nm thick on a mirror, with no reflection at its front, absorbs 50.8. With only the radiative loss of a perfect absorber with that gap, a film's efficiency would be 25.4%.", "Spin–orbit coupling, which is left out, narrows the least direct gap by 0.29 eV, and may move the onsets by as much. The absorption at 589 nm could then be much stronger. A solar cell's efficiency could be far from this one.", "The onsets share the error of HSE06's gap. In our tests on 27 semiconductors to which it gave under 1 eV, HSE06 missed the measured gap by 0.2 eV on average.", "The remaining notes are on the crystal's structure and ground state.", "In r²SCAN+rVV10, a gap as narrow as this crystal's is often half the real one, or less."]}, "run_times": {"this_property": ["HSE06 single point with band energies (16 atoms, 36 k-points, bands at 2 k-points): 36 s on 32 vCPUs (AMD EPYC).", "r²SCAN+rVV10 single point with independent-particle optics, 2 runs (16 atoms, 72 k-points): 38 s (1 k-point for the optics, 22 empty bands) and 11 min (94 empty bands) on 16 vCPUs (AMD EPYC).", "Together these used 3.5 vCPU-hours."]}}